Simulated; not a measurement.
{"formula": "Ti2PtAl", "space_group": "Immm", "property": "Bader charges", "method": {"name": "r²SCAN, with Bader's analysis of the density", "program": "our DFT code", "known_error": "In our tests on over 100 crystals, our DFT code's and VASP's mean charges of an element differed by 0.01 e in the median, and by about 0.3 e at most, in perchlorates, where our DFT code's match a calculation with all the electrons."}, "notes": ["A Bader charge is not an oxidation state: in a salt it's usually smaller, and in an alloy it also counts how the atoms share the space.", "Our own script averages the atoms' charges, and gives any maximum of the density on a bond between two like atoms of a non-metal or metalloid to those atoms.", "Electrons between the atoms, as in an electride, count as an atom's unless the density has a maximum there.", "The values leave out spin–orbit coupling.", "The remaining notes are on the crystal's structure and ground state.", "r²SCAN can give a metal moments that are too large, or that the real one lacks, and can choose the wrong order."], "structure": {"cell": {"a": 3.724, "b": 4.057, "c": 8.29}, "sites": [["Ti", "4i", 0, 0, 0.2418], ["Pt", "2b", 0, 0.5, 0.5], ["Al", "2d", 0.5, 0, 0.5]], "relaxed_in": "r²SCAN", "starting_structure": "a calculated one from the Alexandria database"}, "values": {"mean_charges_e": {"Ti": 1.14, "Pt": -2.78, "Al": 0.5}, "mean_basin_volumes_Å3": {"Ti": 11.1, "Pt": 27.7, "Al": 12.7}}, "ground_state": {"method": "r²SCAN", "program": "our DFT code", "energy_above_hull_meV_per_atom": 33, "magnetic_order": "antiferromagnetic"}, "run_times": {"this_property": ["Our DFT code, r²SCAN single point with Bader charges (8 atoms, 1,728 k-points, spin-polarised): 36 s on 16 vCPUs (AMD EPYC)."]}}